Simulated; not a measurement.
{"series": "H, at the dangling bond that H184 leaves in a stack of Si₃N₄ on the polar faces of Al₀.₂₅Ga₀.₇₅N, and in stacks of the same bonding, by the channel's share of Al", "what_changes": "the channel's share of Al", "about": "These values are gathered from the members' own records, and the series may have further members that aren't given here. A pair of members is compared in the methods that have both. The methods disagree on it if two put it in opposite orders, each by more than any stated margin, and it's otherwise too close to tell if one is within that margin. Signs are counted likewise. A percentage is null where the mean size is within the margin. Agreement between methods doesn't show that they're right.", "quantities": [{"quantity": "the binding energy against the free atoms or radicals, in eV, with the Fermi level at mid-gap in the material that each member names", "methods_and_checks": [{"for": ["0%: a dangling bond on N, backed by two Si, with GaN"], "about": "Plane-wave PAW DFT, with waves that fade out about a cutoff of 510 eV and end at 561, the one k-point (¼, ¼, ¼) and 0.01 eV of Gaussian smearing. The meta-GGA r²SCAN and the screened hybrid HSE06 each relaxed all the atoms, at a fixed lattice. The learned potential PET-MAD proposed the forms. Each defect is in its lowest held charge, and a group such as OH is whole unless a note says otherwise. A layer's band edges are calculated apart, in the same functional on a k-mesh, and lined up by the potential at its inner atoms. They are the bulk material's, and lack a thin layer's confinement, though a monolayer's are those of the lone sheet. A crystal's have r²SCAN's shift from spin–orbit coupling, which nothing else has, and a glass's lie in the tails of its bands. Against 10 measured activation energies of H₂'s reaction with dangling bonds and of the H's loss, with zero-point terms, HSE06 was 0.35 eV off on average (16% of their size). That missed our marks, but beat predicting no change between like cases. The others' mean misses were: HISS 0.36 eV (17%), r²SCAN 0.39 eV (18%). At the Si and Ge of a channel, its barriers counted from H₂ in the gas were on average 0.33 eV too low (21%), and its energies to free an H atom 0.48 eV too high (18%). Some of the measured barriers count from H₂ dissolved in the oxide, which could move that first error by 0.1 eV (6%) either way. Those are all in Si, SiGe, SiC or SiO₂, and no other material's, passivant's or step's energy was checked. r²SCAN's anharmonic X–H stretches were on average 2.6% from 12 measured ones, some of them on free surfaces. That failed our check, as it did no better between like cases than predicting no change. Against 10 measured levels of dangling bonds at Si and SiC under SiO₂, HSE06 was 0.58 eV off on average (28% of the gap). That failed our check, as it did no better between like cases than predicting no change. On Si its +1/0 levels were on average 0.31 eV too low (28%), and its 0/−1 levels 0.13 eV too high (12%). On SiC those of a C adatom over a second-layer C, which may not be the measured centre, were 2.01 eV too high (62%). On the hollow site, which was tried afterwards, its +1/0 level was 0.43 eV too low (13%), and its 0/−1 level 0.92 eV too high (28%). Against 46 measured levels of main-group defects in bulk crystals, placed in the middle of such stacks' channels, HSE06 gave a value for 43, and was 0.13 eV off on average (7% of the gap). That missed our marks, but beat predicting no change between like cases. Against 24 measured levels of transition metals placed likewise, HSE06 was 0.18 eV off on average (13% of the gap). That passed our check. Against 9 measured levels in insulators, which are less surely assigned, HSE06 gave a value for 7, and was 0.54 eV off on average (8% of the insulator's calculated gap), mostly too low. That missed our marks, but beat predicting no change between like cases. Against 36 measured valence offsets at insulators, HSE06 was 0.73 eV off on average (36% of their size), mostly too low. That missed our marks, but beat predicting no change between like cases. HSE06's isotropic hyperfine couplings were a median of 22% from 9 measured ones. That missed our marks, but beat predicting no change between like cases. For Si₃N₄ on the polar faces of GaN, the HSE06 barrier for holes from amorphous Si₃N₄ into GaN, at its (0001) face, is 0.10 eV (23%) over the median of 4 laboratories' measurements, which span 1.6 eV. For Si₃N₄ on the polar faces of GaN, the HSE06 barrier for holes from GaN into amorphous Si₃N₄, at its (000-1) face, is 0.51 eV (11% of the latter layer's calculated gap) under the median of 2 laboratories' measurements. At the nitride's K centre (a dangling bond on Si with three N behind it), HSE06 had the neutral's spin on that Si, as measured, at 6 of 6 sites, and the measured negative U at 2 of 6 sites (with no value at 1). The mean of its two levels was 1.22 eV too low (27% of the gap). This is no independent check. "}, {"for": ["25%: a dangling bond on N, backed by two Si, with Al₀.₂₅Ga₀.₇₅N"], "about": "Plane-wave PAW DFT, with waves that fade out about a cutoff of 510 eV and end at 561, the one k-point (¼, ¼, ¼) and 0.01 eV of Gaussian smearing. The meta-GGA r²SCAN and the screened hybrid HSE06 each relaxed all the atoms, at a fixed lattice. The learned potential PET-MAD proposed the forms. Each defect is in its lowest held charge, and a group such as OH is whole unless a note says otherwise. A layer's band edges are calculated apart, in the same functional on a k-mesh, and lined up by the potential at its inner atoms. They are the bulk material's, and lack a thin layer's confinement, though a monolayer's are those of the lone sheet. A crystal's have r²SCAN's shift from spin–orbit coupling, which nothing else has, and a glass's lie in the tails of its bands. Against 10 measured activation energies of H₂'s reaction with dangling bonds and of the H's loss, with zero-point terms, HSE06 was 0.35 eV off on average (16% of their size). That missed our marks, but beat predicting no change between like cases. The others' mean misses were: HISS 0.36 eV (17%), r²SCAN 0.39 eV (18%). At the Si and Ge of a channel, its barriers counted from H₂ in the gas were on average 0.33 eV too low (21%), and its energies to free an H atom 0.48 eV too high (18%). Some of the measured barriers count from H₂ dissolved in the oxide, which could move that first error by 0.1 eV (6%) either way. Those are all in Si, SiGe, SiC or SiO₂, and no other material's, passivant's or step's energy was checked. r²SCAN's anharmonic X–H stretches were on average 2.6% from 12 measured ones, some of them on free surfaces. That failed our check, as it did no better between like cases than predicting no change. Against 10 measured levels of dangling bonds at Si and SiC under SiO₂, HSE06 was 0.58 eV off on average (28% of the gap). That failed our check, as it did no better between like cases than predicting no change. On Si its +1/0 levels were on average 0.31 eV too low (28%), and its 0/−1 levels 0.13 eV too high (12%). On SiC those of a C adatom over a second-layer C, which may not be the measured centre, were 2.01 eV too high (62%). On the hollow site, which was tried afterwards, its +1/0 level was 0.43 eV too low (13%), and its 0/−1 level 0.92 eV too high (28%). Against 46 measured levels of main-group defects in bulk crystals, placed in the middle of such stacks' channels, HSE06 gave a value for 43, and was 0.13 eV off on average (7% of the gap). That missed our marks, but beat predicting no change between like cases. Against 24 measured levels of transition metals placed likewise, HSE06 was 0.18 eV off on average (13% of the gap). That passed our check. Against 9 measured levels in insulators, which are less surely assigned, HSE06 gave a value for 7, and was 0.54 eV off on average (8% of the insulator's calculated gap), mostly too low. That missed our marks, but beat predicting no change between like cases. Against 36 measured valence offsets at insulators, HSE06 was 0.73 eV off on average (36% of their size), mostly too low. That missed our marks, but beat predicting no change between like cases. HSE06's isotropic hyperfine couplings were a median of 22% from 9 measured ones. That missed our marks, but beat predicting no change between like cases. For Si₃N₄ on the polar faces of Al₀.₂₅Ga₀.₇₅N, the HSE06 barrier for holes from Al₀.₂₅Ga₀.₇₅N into amorphous Si₃N₄, at its (0001) face, is 0.83 eV (19% of the latter layer's calculated gap) under one laboratory's measurement. For Si₃N₄ on the polar faces of Al₀.₂₅Ga₀.₇₅N, the HSE06 barrier for electrons from Al₀.₂₅Ga₀.₇₅N into amorphous Si₃N₄, at its (0001) face, is 0.70 eV (94%) over one laboratory's measurement. At the nitride's K centre (a dangling bond on Si with three N behind it), HSE06 had the neutral's spin on that Si, as measured, at 6 of 6 sites, and the measured negative U at 2 of 6 sites (with no value at 1). The mean of its two levels was 1.22 eV too low (27% of the gap). This is no independent check. "}], "members": [{"member": "0%: a dangling bond on N, backed by two Si, with GaN", "note": "At mid-gap HSE06 has the charge −1 when bare, and 0 with the passivant. At the valence edge the capped site is only metastable, as HSE06 puts it 1.06 eV over the bare defect and a separate proton. The energies given are the capped site's, and no form with the H as a proton beside the bare defect is counted.", "HSE06": 4.57, "HISS": 4.61, "r²SCAN": 4.41}, {"member": "25%: a dangling bond on N, backed by two Si, with Al₀.₂₅Ga₀.₇₅N", "note": "At mid-gap HSE06 has the charge −1 when bare, and 0 with the passivant.", "HSE06": 4.51, "HISS": 4.57, "r²SCAN": 4.34}], "agreement": {"margin": 0.05, "all methods": {"on_each_member's_sign": {"agree": 2, "disagree": 0}, "on_each_pair's_order": {"agree": 0, "disagree": 0, "too_close_to_tell": 1}}, "HISS against HSE06": {"on_each_member's_sign": {"agree": 2, "disagree": 0}, "on_each_pair's_order": {"agree": 0, "disagree": 0, "too_close_to_tell": 1}, "mean_difference": 0.05, "mean_absolute_difference_as_percent_of_the_mean_size": 1.1, "mean_absolute_difference_in_changes_between_members_as_percent_of_their_mean_size": 33.3}, "r²SCAN against HSE06": {"on_each_member's_sign": {"agree": 2, "disagree": 0}, "on_each_pair's_order": {"agree": 1, "disagree": 0}, "mean_difference": -0.165, "mean_absolute_difference_as_percent_of_the_mean_size": 3.6, "mean_absolute_difference_in_changes_between_members_as_percent_of_their_mean_size": 16.7}}}, {"quantity": "the energy that passivation takes up, in eV, with atoms exchanged with their elements and the Fermi level at mid-gap in the material that each member names", "methods_and_checks": [{"for": ["0%: a dangling bond on N, backed by two Si, with GaN"], "about": "Plane-wave PAW DFT, with waves that fade out about a cutoff of 510 eV and end at 561, the one k-point (¼, ¼, ¼) and 0.01 eV of Gaussian smearing. The meta-GGA r²SCAN and the screened hybrid HSE06 each relaxed all the atoms, at a fixed lattice. The learned potential PET-MAD proposed the forms. Each defect is in its lowest held charge, and a group such as OH is whole unless a note says otherwise. A layer's band edges are calculated apart, in the same functional on a k-mesh, and lined up by the potential at its inner atoms. They are the bulk material's, and lack a thin layer's confinement, though a monolayer's are those of the lone sheet. A crystal's have r²SCAN's shift from spin–orbit coupling, which nothing else has, and a glass's lie in the tails of its bands. Against 10 measured activation energies of H₂'s reaction with dangling bonds and of the H's loss, with zero-point terms, HSE06 was 0.35 eV off on average (16% of their size). That missed our marks, but beat predicting no change between like cases. The others' mean misses were: HISS 0.36 eV (17%), r²SCAN 0.39 eV (18%). At the Si and Ge of a channel, its barriers counted from H₂ in the gas were on average 0.33 eV too low (21%), and its energies to free an H atom 0.48 eV too high (18%). Some of the measured barriers count from H₂ dissolved in the oxide, which could move that first error by 0.1 eV (6%) either way. Those are all in Si, SiGe, SiC or SiO₂, and no other material's, passivant's or step's energy was checked. r²SCAN's anharmonic X–H stretches were on average 2.6% from 12 measured ones, some of them on free surfaces. That failed our check, as it did no better between like cases than predicting no change. Against 10 measured levels of dangling bonds at Si and SiC under SiO₂, HSE06 was 0.58 eV off on average (28% of the gap). That failed our check, as it did no better between like cases than predicting no change. On Si its +1/0 levels were on average 0.31 eV too low (28%), and its 0/−1 levels 0.13 eV too high (12%). On SiC those of a C adatom over a second-layer C, which may not be the measured centre, were 2.01 eV too high (62%). On the hollow site, which was tried afterwards, its +1/0 level was 0.43 eV too low (13%), and its 0/−1 level 0.92 eV too high (28%). Against 46 measured levels of main-group defects in bulk crystals, placed in the middle of such stacks' channels, HSE06 gave a value for 43, and was 0.13 eV off on average (7% of the gap). That missed our marks, but beat predicting no change between like cases. Against 24 measured levels of transition metals placed likewise, HSE06 was 0.18 eV off on average (13% of the gap). That passed our check. Against 9 measured levels in insulators, which are less surely assigned, HSE06 gave a value for 7, and was 0.54 eV off on average (8% of the insulator's calculated gap), mostly too low. That missed our marks, but beat predicting no change between like cases. Against 36 measured valence offsets at insulators, HSE06 was 0.73 eV off on average (36% of their size), mostly too low. That missed our marks, but beat predicting no change between like cases. HSE06's isotropic hyperfine couplings were a median of 22% from 9 measured ones. That missed our marks, but beat predicting no change between like cases. For Si₃N₄ on the polar faces of GaN, the HSE06 barrier for holes from amorphous Si₃N₄ into GaN, at its (0001) face, is 0.10 eV (23%) over the median of 4 laboratories' measurements, which span 1.6 eV. For Si₃N₄ on the polar faces of GaN, the HSE06 barrier for holes from GaN into amorphous Si₃N₄, at its (000-1) face, is 0.51 eV (11% of the latter layer's calculated gap) under the median of 2 laboratories' measurements. At the nitride's K centre (a dangling bond on Si with three N behind it), HSE06 had the neutral's spin on that Si, as measured, at 6 of 6 sites, and the measured negative U at 2 of 6 sites (with no value at 1). The mean of its two levels was 1.22 eV too low (27% of the gap). This is no independent check. "}, {"for": ["25%: a dangling bond on N, backed by two Si, with Al₀.₂₅Ga₀.₇₅N"], "about": "Plane-wave PAW DFT, with waves that fade out about a cutoff of 510 eV and end at 561, the one k-point (¼, ¼, ¼) and 0.01 eV of Gaussian smearing. The meta-GGA r²SCAN and the screened hybrid HSE06 each relaxed all the atoms, at a fixed lattice. The learned potential PET-MAD proposed the forms. Each defect is in its lowest held charge, and a group such as OH is whole unless a note says otherwise. A layer's band edges are calculated apart, in the same functional on a k-mesh, and lined up by the potential at its inner atoms. They are the bulk material's, and lack a thin layer's confinement, though a monolayer's are those of the lone sheet. A crystal's have r²SCAN's shift from spin–orbit coupling, which nothing else has, and a glass's lie in the tails of its bands. Against 10 measured activation energies of H₂'s reaction with dangling bonds and of the H's loss, with zero-point terms, HSE06 was 0.35 eV off on average (16% of their size). That missed our marks, but beat predicting no change between like cases. The others' mean misses were: HISS 0.36 eV (17%), r²SCAN 0.39 eV (18%). At the Si and Ge of a channel, its barriers counted from H₂ in the gas were on average 0.33 eV too low (21%), and its energies to free an H atom 0.48 eV too high (18%). Some of the measured barriers count from H₂ dissolved in the oxide, which could move that first error by 0.1 eV (6%) either way. Those are all in Si, SiGe, SiC or SiO₂, and no other material's, passivant's or step's energy was checked. r²SCAN's anharmonic X–H stretches were on average 2.6% from 12 measured ones, some of them on free surfaces. That failed our check, as it did no better between like cases than predicting no change. Against 10 measured levels of dangling bonds at Si and SiC under SiO₂, HSE06 was 0.58 eV off on average (28% of the gap). That failed our check, as it did no better between like cases than predicting no change. On Si its +1/0 levels were on average 0.31 eV too low (28%), and its 0/−1 levels 0.13 eV too high (12%). On SiC those of a C adatom over a second-layer C, which may not be the measured centre, were 2.01 eV too high (62%). On the hollow site, which was tried afterwards, its +1/0 level was 0.43 eV too low (13%), and its 0/−1 level 0.92 eV too high (28%). Against 46 measured levels of main-group defects in bulk crystals, placed in the middle of such stacks' channels, HSE06 gave a value for 43, and was 0.13 eV off on average (7% of the gap). That missed our marks, but beat predicting no change between like cases. Against 24 measured levels of transition metals placed likewise, HSE06 was 0.18 eV off on average (13% of the gap). That passed our check. Against 9 measured levels in insulators, which are less surely assigned, HSE06 gave a value for 7, and was 0.54 eV off on average (8% of the insulator's calculated gap), mostly too low. That missed our marks, but beat predicting no change between like cases. Against 36 measured valence offsets at insulators, HSE06 was 0.73 eV off on average (36% of their size), mostly too low. That missed our marks, but beat predicting no change between like cases. HSE06's isotropic hyperfine couplings were a median of 22% from 9 measured ones. That missed our marks, but beat predicting no change between like cases. For Si₃N₄ on the polar faces of Al₀.₂₅Ga₀.₇₅N, the HSE06 barrier for holes from Al₀.₂₅Ga₀.₇₅N into amorphous Si₃N₄, at its (0001) face, is 0.83 eV (19% of the latter layer's calculated gap) under one laboratory's measurement. For Si₃N₄ on the polar faces of Al₀.₂₅Ga₀.₇₅N, the HSE06 barrier for electrons from Al₀.₂₅Ga₀.₇₅N into amorphous Si₃N₄, at its (0001) face, is 0.70 eV (94%) over one laboratory's measurement. At the nitride's K centre (a dangling bond on Si with three N behind it), HSE06 had the neutral's spin on that Si, as measured, at 6 of 6 sites, and the measured negative U at 2 of 6 sites (with no value at 1). The mean of its two levels was 1.22 eV too low (27% of the gap). This is no independent check. "}], "members": [{"member": "0%: a dangling bond on N, backed by two Si, with GaN", "note": "At mid-gap HSE06 has the charge −1 when bare, and 0 with the passivant. At the valence edge the capped site is only metastable, as HSE06 puts it 1.06 eV over the bare defect and a separate proton. The energies given are the capped site's, and no form with the H as a proton beside the bare defect is counted.", "HSE06": -2.3, "HISS": -2.35, "r²SCAN": -2.08}, {"member": "25%: a dangling bond on N, backed by two Si, with Al₀.₂₅Ga₀.₇₅N", "note": "At mid-gap HSE06 has the charge −1 when bare, and 0 with the passivant.", "HSE06": -2.25, "HISS": -2.31, "r²SCAN": -2.01}], "agreement": {"margin": 0.05, "all methods": {"on_each_member's_sign": {"agree": 2, "disagree": 0}, "on_each_pair's_order": {"agree": 0, "disagree": 0, "too_close_to_tell": 1}}, "HISS against HSE06": {"on_each_member's_sign": {"agree": 2, "disagree": 0}, "on_each_pair's_order": {"agree": 0, "disagree": 0, "too_close_to_tell": 1}, "mean_difference": -0.055, "mean_absolute_difference_as_percent_of_the_mean_size": 2.4, "mean_absolute_difference_in_changes_between_members_as_percent_of_their_mean_size": null}, "r²SCAN against HSE06": {"on_each_member's_sign": {"agree": 2, "disagree": 0}, "on_each_pair's_order": {"agree": 0, "disagree": 0, "too_close_to_tell": 1}, "mean_difference": 0.23, "mean_absolute_difference_as_percent_of_the_mean_size": 10.1, "mean_absolute_difference_in_changes_between_members_as_percent_of_their_mean_size": null}}}]}